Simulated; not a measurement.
{"formula": "ZnAu2(SO4)4", "space_group": "Fdd2", "property": "spin–orbit splittings at the band edges", "method": {"name": "r²SCAN with spin–orbit coupling", "program": "dft", "known_error": "In our tests on 11 semiconductors with no atom heavier than tellurium, r²SCAN's split-off energies were typically 5% under the measured ones (in Carrier and Wei, arXiv:cond-mat/0403409), while its gaps are usually too narrow, and its spin splittings have had only one test against measurement (Sakano et al., arXiv:1205.3005)."}, "notes": ["The bands, and so the gap, were made self-consistent with spin–orbit coupling, with no atom moved.", "Coordinates of k are in the reciprocal axes of the conventional cell.", "The remaining notes are on the crystal's structure and ground state.", "The gap of an oxide of Zn, Cd, In or tetravalent Sn in r²SCAN is often half the real one."], "values": {"r²SCAN_gap_without_the_coupling_eV": 2.29, "r²SCAN_gap_with_the_coupling_eV": 2.34, "valence_top_at": "Γ", "conduction_bottom_at": "near k = (0.12, 0.46, 0.54)", "valence_spin_splitting_meV": 0, "valence_spin_splitting_coefficient_α_eV_Å": "under 0.05", "conduction_spin_splitting_meV": 2}, "structure": {"cell": {"a": 14.505, "b": 16.762, "c": 10.356}, "sites": [["Zn", "8a", 0, 0, -0.002], ["Au", "16b", 0.0928, 0.1229, 0.5503], ["S", "16b", 0.0554, 0.1277, 0.2598], ["S", "16b", 0.1145, 0.3794, 0.0952], ["O", "16b", 0.0305, 0.3252, 0.0723], ["O", "16b", 0.0319, 0.3234, 0.7772], ["O", "16b", 0.0508, 0.0746, 0.1503], ["O", "16b", 0.0592, 0.075, 0.8675], ["O", "16b", 0.0649, 0.0736, 0.3773], ["O", "16b", 0.0975, 0.44, 0.189], ["O", "16b", 0.1204, 0.1744, 0.7183], ["O", "16b", 0.1213, 0.4359, 0.5063]], "relaxed_in": "r²SCAN", "starting_structure": "a guess, made by putting other elements into another crystal's structure, and relaxing or resizing it with learned potentials"}, "ground_state": {"method": "r²SCAN", "program": "dft", "energy_above_hull_meV_per_atom": 0, "magnetic_order": "none"}, "notes_on_the_results": {"notes": ["Without the coupling, neither edge is a threefold level that lies clear of the other bands, so no split-off energy is given.", "Spins at the valence edge: the band's two branches lie within 1 meV of each other. Near Γ they have no splitting that is linear in k, or one with a coefficient under 0.05 eV Å. The fit gives about 0.031, which is too small to be resolved here.", "Spins at the conduction edge: the band's two branches lie 2.5 meV apart. The edge lies 0.165 Å⁻¹ from the zone-boundary point k = (0.5, 0.5, 0.5), where time reversal makes them meet, and 45 meV lower than the band there. That is more than the splitting, so the edge has been moved by something else, and no linear coefficient describes it. Close to that point the band's branches part by 2αk, with α of 0.19 eV Å roughly along [1 0 0] and next to nothing across it, which doesn't count as the edge's."]}, "run_times": {"this_property": ["r²SCAN+SOC single point with band energies (46 atoms, 16 k-points, with a search for the band edges over many further k-points): 3.7 min on 16 vCPUs (AMD EPYC)."]}}